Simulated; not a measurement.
{"formula": "Ge8Se7S", "space_group": "P-1", "property": "point defect", "of": {"defect": "interstitial Se"}, "method": {"name": "HSE06 supercell at one k-point, with the atoms relaxed from where r²SCAN+rVV10 left them after a search in PBEsol, and corrected for its size, with r²SCAN+rVV10's changes of energy in a larger supercell of 192 atoms", "program": "VASP 6.6.1, with our DFT code for the band gap and the permittivities, and pydefect 0.10.1 for the correction", "known_error": "This sort of defect wasn't checked systematically, but donors' levels deeper than 0.1 eV were 0.3 eV from measured ones on average, and anion vacancies' 0.5 eV; those tests had no larger supercell and no relaxation in the hybrid."}, "notes": ["Charges from 0 to −2 were calculated, in a supercell of 96 atoms whose images lie 12.4 Å apart. There, at one mean-value k-point, away from Γ, VASP relaxed 70 defect structures with PBEsol, and then, with r²SCAN+rVV10, the best at each charge that the defect held. A relaxation stops, often at its first step in the second functional, once it is predicted to gain under 4 meV more in the first or 8 meV in the second, and that gain is counted. One that runs out of steps may have up to 50 meV left. The size correction (after Kumagai and Oba) uses a static permittivity of 17 to 22 by axis.", "Each charge's spin was chosen at a k-point that splits degenerate levels, and in PBEsol unless another came close there, so a higher one may be the true one. Only its likeliest places were calculated, so a lower one may have been missed. Only the nearest neighbours are listed, so longer bonds may be left out."], "caution": "The crystal's structure or ground state is in some doubt; see the notes after the results.", "structure": {"cell": {"a": 8.805, "b": 8.805, "c": 11.539, "alpha": 73.81, "beta": 73.65, "gamma": 62.17}, "sites": [["Ge", "2i", 0.088, 0.2162, 0.1227], ["Ge", "2i", 0.0898, 0.4721, 0.6256], ["Ge", "2i", 0.1533, 0.0244, 0.8768], ["Ge", "2i", 0.1587, 0.7781, 0.3762], ["Ge", "2i", 0.3332, 0.7267, 0.6297], ["Ge", "2i", 0.3495, 0.4641, 0.1214], ["Ge", "2i", 0.4004, 0.2845, 0.8785], ["Ge", "2i", 0.409, 0.0274, 0.3754], ["Se", "2i", 0.0305, 0.5211, 0.1459], ["Se", "2i", 0.1023, 0.0964, 0.3512], ["Se", "2i", 0.1471, 0.1537, 0.6481], ["Se", "2i", 0.2808, 0.7701, 0.1469], ["Se", "2i", 0.358, 0.3437, 0.3496], ["Se", "2i", 0.3936, 0.4076, 0.6505], ["Se", "2i", 0.4698, 0.9778, 0.8529], ["S", "2i", 0.2156, 0.7361, 0.8467]], "relaxed_in": "r²SCAN+rVV10", "starting_structure": "an ordered model of a disordered alloy, made by putting other elements into a structure from the Materials Project or the Crystallography Open Database and relaxing it with the learned potential PET-OMat"}, "values": {"host_band_gap_eV": 1.43, "stable_charges": [0, -2], "further_charges_may_be_stable": true, "transition_levels": [{"charges": "0/-2", "above_valence_band_eV": 0.95, "below_conduction_band_eV": 0.48}]}, "ground_state": {"method": "r²SCAN+rVV10", "program": "our DFT code", "energy_above_hull_meV_per_atom": 30, "magnetic_order": "none"}, "notes_on_the_results": {"notes": ["VASP then relaxed the perfect cell and four of the defect's structures in HSE06, on the same lattice but without dispersion forces. The perfect cell's atoms moved by up to 0.02 Å, which gained 0.04 eV, and the defect's structures were given the same moves beforehand. The valence-band top is the perfect cell's highest level, moved by r²SCAN's step from its k-point to the true top. The gap of 1.43 eV is HSE06's by our DFT code on r²SCAN's structure, plus the 0.02 eV by which relaxing widened it at the cell's k-point.", "With r²SCAN+rVV10, VASP also relaxed the states that are stable or nearly so in a larger supercell, of 192 atoms whose images lie 16.4 Å apart, and corrected them likewise. That changed their energies by −0.05 eV at 0, −0.08 eV at −1 and −0.14 eV at −2. HSE06 wasn't run in that cell, and its energies at those charges are given the same changes.", "As the Fermi level rises through the gap, the defect's charge goes from 0 to −2. (0/−2) lies 0.95 eV above the valence-band top and 0.48 eV below the conduction-band bottom. It takes more than one electron at once (negative U), and there the charge −1 lies 0.46 eV higher. No positive state was found to be stable in the gap.", "Counting from the valence-band top, the study from r²SCAN+rVV10's energies, in HSE06's gap of 1.41 eV on r²SCAN's structure, has (0/−2) at 0.87 eV.", "At a charge of −2, it has 2 Ge at 2.33 to 2.79 Å, and one Ge atom has moved 1.4 Å away from it. At a charge of 0, it has 1 S at 2.22 Å and 3 Ge at 2.65 to 2.69 Å, and one S atom has moved 0.9 Å away from it.", "The defect's own relaxation in HSE06 gained 0.03 eV at 0, 0.01 eV at −1 and 0.02 eV at −2.", "The following capture's numbers are only for information, and aren't settled, since one of its two states isn't counted as stable. At a charge of −1 the defect can capture an electron from the conduction-band bottom, which frees 0.94 eV. The atoms then move, by 3.6 amu^½ Å in mass-weighted distance, and give 0.23 eV to phonons, so the emission peaks at 0.71 eV. Of that relaxation, 0.05 eV is the correction for the cell's size, mostly for the ions' polarisation beyond it. The motion and its forces are only those within the cell. By the forces that set off that motion, the phonons' mean energy is 20 meV, and so the Huang–Rhys factor is 11. That makes the band 0.16 eV wide at half its height in the cold, and 0.26 eV at 300 K. The two states' parabolas cross 0.56 eV up, which is the classical barrier to capture without light. Any error in HSE06's gap passes into these energies. This capture is at the level (−1/−2), 0.49 eV above the valence-band top and 0.94 eV below the conduction-band bottom. That isn't among the levels above, since the state at a charge of −1 misses being stable by 0.46 eV where it comes nearest. In that state, with one unpaired electron and 51% of the atoms' spin on one Se, it has 1 Ge at 2.37 Å, and one Ge atom has moved 1.5 Å away from it.", "No run was made at a positive charge, since the search stops where PBEsol shows no level of the defect's own for more holes, so such a state isn't ruled out.", "The remaining notes are on the crystal's structure and ground state.", "At its size, the gap in r²SCAN+rVV10 is typically 20 to 40% too narrow, by our tests, and can be under half the real one."]}, "run_times": {"this_property": ["Our DFT code, r²SCAN single point, 2 runs (32 atoms): 56 s (18 k-points) and 95 s (60 k-points) on 4 vCPUs (Intel Xeon).", "Our DFT code, r²SCAN single point with band energies (32 atoms, 18 k-points, bands at 68 k-points): 4 s on one H100 GPU.", "Our DFT code, r²SCAN single point with band energies, 2 runs (32 atoms): 54 s (32 k-points, bands at 4 k-points) and 77 s (18 k-points, bands at 52 k-points) on 4 vCPUs (Intel Xeon 6975P-C).", "Our DFT code, HSE06 single point with band energies (32 atoms, 12 k-points, bands at 9 k-points): 14 min on 32 vCPUs (Intel Xeon).", "Our DFT code, r²SCAN DFPT Γ-point phonons, permittivity and Born charges with their ground state (32 atoms, 48 k-points, 100-point k-mesh for the density and further k-points of its own for the field's response): 9.6 min on 32 vCPUs (AMD EPYC).", "pydefect, finite-size charge corrections, 49 runs: 2 to 7 s each on 4 vCPUs, summing to 2.0 min.", "Its runs, timed or not, include those on the perfect crystal, and the semilocal search for the defect's structures."]}}